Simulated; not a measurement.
{"formula": "Y10Sn3Sb3", "space_group": "P-62m", "property": "surface energy and work function", "of": {"face": "(0 0 0 1)", "terminations": ["Y3Sb3, with 2 Y at 1.62 Å beneath it as cut", "2 Y, with Y3Sn3 at 1.62 Å beneath it as cut"]}, "method": {"name": "r²SCAN on a slab", "program": "dft", "known_error": "In our r²SCAN tests, work functions were 0.2 eV too low on average and up to 0.7 (37 faces of 16 crystals), and five elements' mean surface energies within 21% of measurement; compounds' are untested."}, "notes": ["The surface stress is rough: in our test on one face of a metal, it went from 0.8 to 1.9 N/m with the mesh and the thickness.", "The cut breaks 20.1 Y–Y (3.23 to 3.90 Å), 12.9 Y–Sb (3.21 to 3.49 Å) and 4.3 Y–Sn (3.50 Å) bonds per nm², for the two new faces together.", "The slab's two sides differ, so its energy and stress are their means, and any pair of numbers is in the order of the terminations.", "The slab is bare and stoichiometric. A learned potential (PET-OMat) chose its cut and starting positions, from which r²SCAN relaxed it, with its middle held. A reconstruction may have been missed, and no other thickness was tried.", "The values leave out spin–orbit coupling."], "caution": "The crystal's structure or ground state is in some doubt; see the notes after the results.", "structure": {"cell": {"a": 8.96, "c": 6.474}, "sites": [["Y", "3f", 0.2431, 0, 0], ["Y", "3g", 0.7559, 0, 0.5], ["Y", "4h", "1/3", "2/3", 0.2505], ["Sn", "3f", 0.6088, 0, 0], ["Sb", "3g", 0.3898, 0, 0.5]], "relaxed_in": "r²SCAN", "starting_structure": "a calculated one from the Alexandria database", "slab": {"atoms": 32, "thickness_A": 12.9, "surface_cell": {"a": 8.96, "b": 8.96, "gamma": 120.0}}}, "values": {"mean_surface_energy_J_per_m2": 0.97, "work_function_eV": [3.42, 2.29], "mean_tensile_surface_stress_averaged_over_directions_N_per_m": 0.6, "outer_atoms_move_out_from_slab_middle_A": [{"Y": -0.22, "Sb": -0.03}, {"Y": -0.01}]}, "ground_state": {"method": "r²SCAN", "program": "dft", "energy_above_hull_meV_per_atom": 0, "magnetic_order": "none", "kind_of_order_is_decided_in_this_method": false}, "notes_on_the_results": {"notes": ["Another cut of this face gives 1.06 J/m², as the mean of its two sides.", "The remaining notes are on the crystal's structure and ground state.", "The magnetic order is undecided, since the lowest states are too close to rank with confidence."]}, "run_times": {"this_property": ["The learned potential PET-OMat, first guess at the structure, which DFT may not use (16 atoms): 7 s on 4 vCPUs (Intel Xeon).", "The learned potential PET-OMat, screening and relaxations of candidate slabs, 3 runs (at most 112 atoms): from 67 s (1 face) to 1.9 min (12 faces) on 16 vCPUs, summing to 4.6 min.", "r²SCAN relaxation in a fixed cell (32 atoms, 25 k-points, cell with vacuum, 5 steps): 5 s on one H100 GPU.", "r²SCAN relaxation in a fixed cell, 5 runs (cell with vacuum): from 57 s (32 atoms, 30 k-points, 4 steps) to 8.1 min (96 atoms, 10 k-points, 5 steps) on 16 vCPUs, summing to 22 min.", "r²SCAN single point, 4 runs: from 93 s (16 atoms, 539 k-points) to 9.1 min (32 atoms, 308 k-points) on 4 vCPUs, summing to 17 min.", "r²SCAN single point, 7 runs: from 2.1 min (32 atoms, 63 k-points, cell with vacuum) to 8.3 min (96 atoms, 21 k-points, cell with vacuum) on 16 vCPUs, summing to 29 min.", "Together these used 16 vCPU-hours and 5 s of an H100.", "These runs were for 6 cuts of its faces together."]}}